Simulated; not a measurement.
{"formula": "MoTe2", "space_group": "P-6m2", "property": "spin–orbit splittings at the band edges", "method": {"name": "r²SCAN with spin–orbit coupling", "program": "dft", "known_error": "In our tests on 11 semiconductors with no atom heavier than tellurium, r²SCAN's split-off energies were typically 5% under the measured ones (in Carrier and Wei, arXiv:cond-mat/0403409), while its gaps are usually too narrow, and its spin splittings have had only one test against measurement (Sakano et al., arXiv:1205.3005)."}, "notes": ["The bands, and so the gap, were made self-consistent with spin–orbit coupling, with no atom moved.", "Coordinates of k are in the reciprocal axes of the conventional cell.", "The remaining notes are on the crystal's structure and ground state.", "Without spin–orbit coupling, a narrow gap in r²SCAN+rVV10 of a compound of Sb, Te, Hg or Tl can be too wide as well as too narrow."], "values": {"r²SCAN_gap_without_the_coupling_eV": 0.96, "r²SCAN_gap_with_the_coupling_eV": 0.94, "valence_top_at": "near k = (0.33, 0.33, 0.17)", "conduction_bottom_at": "near k = (0.21, 0.21, 0)", "valence_spin_splitting_meV": 60, "conduction_spin_splitting_meV": 12}, "measured": ["Measured on MoTe2 (2H, P63/mmc): band gap 0.88 eV (300 K, infrared measurement at ambient conditions).", "Measured on MoTe2 (P63/mmc): band gap 0.85 eV (ionic gate spectroscopy).", "Measured on MoTe2 (2H (alpha), P63/mmc): band gap 0.96 eV (77 K, scanning tunneling spectroscopy)."], "structure": {"cell": {"a": 3.547, "c": 28.715}, "sites": [["Mo", "1a", 0, 0, 0], ["Mo", "1d", "1/3", "2/3", 0.5], ["Mo", "2g", 0, 0, 0.2523], ["Te", "2g", 0, 0, 0.4376], ["Te", "2h", "1/3", "2/3", 0.0624], ["Te", "2i", "2/3", "1/3", 0.1899], ["Te", "2i", "2/3", "1/3", 0.3147]], "relaxed_in": "r²SCAN+rVV10", "starting_structure": "a calculated one from the Open Quantum Materials Database"}, "ground_state": {"method": "r²SCAN+rVV10", "program": "dft", "energy_above_hull_meV_per_atom": 8, "magnetic_order": "none"}, "notes_on_the_results": {"notes": ["Without the coupling, the valence edge at Γ has three levels within 167 meV. With it, the second pair of levels there lies 168 meV lower than the first, and the third 172 meV lower. The closest fit to one threefold level has a split-off energy of under 1 meV. That doesn't count as a value, since the fit misses one of the levels by 4.5 meV.", "Without the coupling, the conduction edge isn't a threefold level that lies clear of the other bands, so it gets no split-off energy.", "Spins at the valence edge: the band's two branches lie 60 meV apart, with their spins along [0 0 1]. The edge is a valley away from the k-points at which time reversal makes them meet, so it has no linear coefficient.", "Spins at the conduction edge: the band's two branches lie 12 meV apart, with their spins along [0 0 1]. The edge is a valley away from the k-points at which time reversal makes them meet, so it has no linear coefficient.", "The remaining notes are on the crystal's structure and ground state.", "The crystal lies 8 meV per atom above another structure of this formula, a measured one (COD 9009147) in space group P6_3/mmc."]}, "run_times": {"this_property": ["r²SCAN single point, 2 runs (12 atoms): 7 s (49 k-points) and 28 s (242 k-points) on 4 vCPUs (AMD EPYC).", "r²SCAN single point with band energies, 3 runs (12 atoms, 49 k-points): from 10 s (bands at 14 k-points) to 16 s (bands at 39 k-points) on 4 vCPUs (AMD EPYC), summing to 38 s.", "r²SCAN+SOC single point with band energies (12 atoms, 49 k-points, with a search for the band edges over many further k-points): 36 s on 16 vCPUs (AMD EPYC).", "Together these used 14 vCPU-minutes."]}}